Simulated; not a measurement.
{"formula": "TiNiGe", "space_group": "F-43m", "property": "dielectric response", "method": {"name": "r²SCAN perturbation theory, at 0 K", "program": "dft"}, "notes": ["In our tests on crystals that have gaps under 1.5 eV and no Pb or Bi, the electronic permittivity was up to 40% off.", "The indices and the reflectance, at normal incidence, hold well below the gap and above the vibrations, and the polarisability is by Clausius and Mossotti's relation.", "The listed frequencies are harmonic, at Γ and transverse, with each degenerate set given once. Stability away from Γ wasn't calculated.", "The static permittivity is for a cell that keeps its shape, so it leaves out any part from a piezoelectric strain.", "The remaining notes are on the crystal's structure and ground state.", "In an intermetallic compound, boride, carbide or silicide of a transition metal, the gap in r²SCAN can be too wide as well as too narrow."], "caution": "Some of these results are doubtful; see the notes after them.", "structure": {"cell": {"a": 5.619}, "sites": [["Ti", "4a", 0, 0, 0], ["Ni", "4c", 0.25, 0.25, 0.25], ["Ge", "4b", 0.5, 0.5, 0.5]], "relaxed_in": "r²SCAN", "starting_structure": "a calculated one from the Alexandria database"}, "values": {"static_permittivity": 26.3, "electronic_permittivity": 19.8, "ionic_permittivity": 6.45, "refractive_index": 4.45, "principal_refractive_indices": [4.452, 4.452, 4.452], "birefringence": 0.0, "reflectance_below_the_gap": 0.401, "electronic_polarisability_Å3_per_formula_unit": 9.13, "static_permittivity_tensor": [[26.3, 0, 0], [0, 26.3, 0], [0, 0, 26.3]], "electronic_permittivity_tensor": [[19.8, 0, 0], [0, 19.8, 0], [0, 0, 19.8]], "born_charges_e": [{"site": "Ti", "mean": 2.95}, {"site": "Ni", "mean": -3.99}, {"site": "Ge", "mean": 1.04}], "infrared_active_frequencies_cm-1": [245, 286], "permittivity_that_each_adds": [0.47, 5.98], "other_optical_frequencies_cm-1": [], "highest_polar_longitudinal_frequency_cm-1": 328}, "ground_state": {"method": "r²SCAN", "program": "dft", "energy_above_hull_meV_per_atom": 0, "magnetic_order": "none"}, "notes_on_the_results": {"notes": ["The k-mesh may be coarse for the vibrations. It wasn't refined further, since a small error in their forces would change the static permittivity by under 4%.", "Of the 6.45 that the ions add to the mean permittivity, 5.98 comes from the vibration at 286 cm⁻¹ (kinetic energy 55% Ti and 45% Ni). The lowest vibration that adds 0.1 or more is at 245 cm⁻¹ (59% Ge, 22% Ni and 18% Ti), and adds 0.47. The polar vibrations' mean frequency, weighted by what each adds and taken over inverse squares, is 283 cm⁻¹.", "The lowest optical vibration's kinetic energy is 59% Ge, 22% Ni and 18% Ti, and the highest one's 55% Ti and 45% Ni."], "on_the_method": {"known_error": "In our tests against measurements, in r²SCAN, electronic permittivities over 5, in transition metals' compounds, were typically 16% too high (12 crystals), and static ones from 20 to 40 were 16% off (20, mostly measured at room temperature)."}}, "run_times": {"this_property": ["r²SCAN DFPT Γ-point phonons, permittivity and Born charges with their ground state (3 atoms, 7×7×7 k-mesh, further k-points of its own for the field's response): 19 s on 4 vCPUs (Intel Xeon)."]}}